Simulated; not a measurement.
{"formula": "BaCa2Zn2", "space_group": "Cmmm", "property": "plasma frequency and Fermi velocity", "method": {"name": "r²SCAN", "program": "The DFT code and BoltzTraP2 26.3.1", "known_error": "In our tests on 28 metals, its plasma frequencies missed the measured ones by 13% in the median and were mostly too high, most of all in the magnets Fe and FeSn, at 1.7 and 2.6 times the measured."}, "notes": ["BoltzTraP2 interpolated the bands from 572 irreducible k-points. The sums over the Fermi surface are at 300 K, without spin–orbit coupling. The plasma frequency is Drude's, unscreened. All electrons are taken to have one mean free path λ, which isn't calculated. Correlations that make electrons heavier are left out."], "values": {"plasma_frequency_eV": 3.87, "rms_fermi_velocity_1e5_m_per_s": 4.93, "resistivity_times_mean_free_path_1e-16_ohm_m2": 17.1, "lowest_plasma_frequency_eV": 2.53, "highest_plasma_frequency_eV": 4.56, "resistivity_times_mean_free_path_along_best_axis_1e-16_ohm_m2": 12.7, "resistivity_times_mean_free_path_along_worst_axis_1e-16_ohm_m2": 33.4}, "structure": {"cell": {"a": 4.487, "b": 16.799, "c": 4.446}, "sites": [["Ba", "2a", 0, 0, 0], ["Ca", "4j", 0, 0.339, 0.5], ["Zn", "4i", 0, 0.2103, 0]], "relaxed_in": "r²SCAN", "starting_structure": "a calculated one from the Alexandria database"}, "ground_state": {"method": "r²SCAN", "program": "dft", "energy_above_hull_meV_per_atom": 22, "magnetic_order": "none"}, "notes_on_the_results": {"notes": ["The plasma frequency is 4.56 eV along a, 4.21 along c and 2.53 along b, with a root mean square of 3.87. On their own k-mesh, these sums have 0.79 states per eV and atom at the Fermi level.", "The resistivity times λ is 12.7 × 10⁻¹⁶ Ω m² along a, 15.0 along c and 33.4 along b, with a harmonic mean of 17.1."]}, "run_times": {"this_property": ["r²SCAN single point with band energies, 2 runs (5 atoms, 280 k-points): 16 s (bands at 88 k-points) and 18 s (bands at 216 k-points) on 4 vCPUs (AMD EPYC).", "r²SCAN single point with band energies, 3 runs (5 atoms, 280 k-points): from 8 s (bands at 320 k-points) to 11 s (bands at 572 k-points) on 16 vCPUs (AMD EPYC), summing to 29 s.", "BoltzTraP2, band interpolation and Boltzmann transport, 3 runs (5 atoms, 4 bands): from 4 s (88 irreducible k-points) to 7 s (572 irreducible k-points) on 4 vCPUs (AMD EPYC), summing to 17 s.", "Together these used 11 vCPU-minutes."]}}